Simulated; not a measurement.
{"formula": "NaBH4", "space_group": "P4_2/nmc", "property": "the elastic constants, and the bulk, shear and Young's moduli", "method": {"name": "small strains, starting from the crystal as relaxed in vdW-DF2", "program": "VASP 6.6.1", "run_in": "vdW-DF2", "as_run": ["VASP strained the relaxed crystal, in vdW-DF2."], "by_quantity": ["elastic constant C₁₁, elastic constant C₁₂, elastic constant C₁₃, elastic constant C₃₃, elastic constant C₄₄, elastic constant C₆₆: vdW-DF2; in the model cell's axes, which needn't be the real crystal's"], "in_general": "The cell is strained slightly along each independent direction, its atoms are relaxed, and the elastic constants are read from the stresses, in the ground state's own method and magnetic order. The moduli are Hill's means for a dense polycrystal at 0 K. They say how a perfect crystal gives at first, and nothing of when it yields or breaks. Our DFT code, VASP or ABINIT gives the forces and stresses, and our own scripts fit the constants to them. Outside our DFT code they also relax the atoms, and they correct VASP's stress for its cutoff.", "caveats": ["At room temperature it is cubic, with its BH₄ ions oriented at random. This is the ordered tetragonal form that it takes when cold."]}, "notes": ["VASP strained the relaxed crystal, in vdW-DF2."], "values": {"bulk_modulus_in_GPa": 21, "shear_modulus_in_GPa": 10, "Young's_modulus_in_GPa": 26}, "structure": {"origin_choice": 2, "cell": {"a": 4.361, "c": 5.853}, "sites": [["Na", "2a", 0.75, 0.25, 0.75], ["B", "2b", 0.75, 0.25, 0.25], ["H", "8g", 0.25, 0.5213, 0.6305]], "relaxed_in": "vdW-DF2", "starting_structure": "a calculated one from the Materials Project"}, "notes_on_the_results": {"notes": ["Elastic constants in GPa (atoms relaxed under strains of about 1%, x along a and y in the plane of a and b): C₁₁ = 38.6, C₁₂ = 8.6, C₁₃ = 13.2, C₃₃ = 44.6, C₄₄ = 8.8, C₆₆ = 6.6.", "A polycrystal, by Hill's mean: bulk modulus 21.2 GPa, shear modulus 10.1 GPa, Young's modulus 26.2 GPa, Poisson's ratio 0.29."]}, "run_times": {"this_calculation": ["The learned potential PET-OMat, finite-difference Hessian to precondition DFT's relaxation, 5 runs (12 atoms): 10 to 12 s each on 4 vCPUs (AMD EPYC), summing to 54 s.", "VASP, vdW-DF2 relaxation in a fixed cell for the elastic constants, 5 runs (12 atoms, 245 k-points): from 26 s (1 step) to 1.9 min (4 steps) on 16 vCPUs, summing to 5.7 min.", "Together these used 95 vCPU-minutes."]}}